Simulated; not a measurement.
{"formula": "CaMgIn", "space_group": "P4/nmm", "property": "Bader charges", "method": {"name": "r²SCAN, with Bader's analysis of the density", "program": "our DFT code", "known_error": "In our tests on over 100 crystals, our DFT code's and VASP's mean charges of an element differed by 0.01 e in the median, and by about 0.3 e at most, in perchlorates, where our DFT code's match a calculation with all the electrons."}, "notes": ["A Bader charge is not an oxidation state: in a salt it's usually smaller, and in an alloy it also counts how the atoms share the space.", "Our own script averages the atoms' charges, and gives any maximum of the density on a bond between two like atoms of a non-metal or metalloid to those atoms.", "Electrons between the atoms, as in an electride, count as an atom's unless the density has a maximum there."], "values": {"mean_charges_e": {"Ca": 1.35, "Mg": 1.26, "In": -2.61}, "mean_basin_volumes_Å3": {"Ca": 17.0, "Mg": 10.1, "In": 56.7}}, "structure": {"origin_choice": 2, "cell": {"a": 4.518, "c": 8.211}, "sites": [["Ca", "2c", 0.25, 0.25, 0.3453], ["Mg", "2a", 0.75, 0.25, 0], ["In", "2c", 0.25, 0.25, 0.7564]], "relaxed_in": "r²SCAN", "starting_structure": "a calculated one from the Alexandria database"}, "ground_state": {"method": "r²SCAN", "program": "our DFT code", "energy_above_hull_meV_per_atom": 8, "magnetic_order": "none"}, "notes_on_the_results": {"notes": ["The remaining notes are on the crystal's structure and ground state.", "The crystal lies 8 meV per atom above another structure of this formula, one from OQMD in space group P-62m."]}, "run_times": {"this_property": ["Our DFT code, r²SCAN single point with Bader charges (6 atoms, 512 k-points): 14 s on 4 vCPUs (AMD EPYC)."]}}